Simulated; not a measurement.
{"formula": "SrB2S4", "space_group": "Cccm", "property": "effective masses", "method": {"name": "r²SCAN without spin–orbit coupling or phonons, as the bare bands' conductivity masses, averaged over each edge's carriers at 300 K", "program": "The DFT code and BoltzTraP2 26.3.1", "known_error": "In our tests against HSE06 with spin–orbit coupling, r²SCAN's mean masses were 8% off for the electrons of 12 semiconductors and 13% off for the holes of nine, which were mostly too light."}, "notes": ["A carrier's mass is the harmonic mean over directions.", "The distance to the next band is the least at one k-point, among the states within 0.1 eV of the edge.", "Coordinates of k are in the reciprocal axes of the conventional cell.", "The remaining notes are on the crystal's structure and ground state.", "The gap in r²SCAN is typically 20 to 30% too narrow, by our tests."], "values": {"electron_mass_mₑ": 0.62, "electron_masses_by_direction_mₑ": {"along c": 0.53, "along b": 0.59, "along a": 0.79}, "electron_density_of_states_mass_mₑ": 0.62, "effective_density_of_conduction_states_at_300_K_per_cm3": 1.2e+19, "conduction_bottom_at": "zone-boundary point k = (0, 1, 0)", "distance_to_the_next_conduction_band_eV": 0.87, "hole_mass_mₑ": 0.78, "hole_masses_by_direction_mₑ": {"along b": 0.53, "along a": 0.87, "along c": 1.3}, "hole_density_of_states_mass_mₑ": 2.9, "effective_density_of_valence_states_at_300_K_per_cm3": 1.3e+20, "valence_top_at": "Γ", "distance_to_the_next_valence_band_eV": 0.0}, "structure": {"cell": {"a": 5.201, "b": 10.26, "c": 10.288}, "sites": [["Sr", "4a", 0, 0, 0.25], ["B", "8l", 0.0002, 0.2534, 0], ["S", "8k", 0.25, 0.25, 0.1395], ["S", "8l", 0.2457, 0.8897, 0]], "relaxed_in": "r²SCAN", "starting_structure": "a calculated one from the Alexandria database"}, "ground_state": {"method": "r²SCAN", "program": "dft", "energy_above_hull_meV_per_atom": 0, "magnetic_order": "none"}, "run_times": {"this_property": ["r²SCAN single point with band energies, 2 runs (14 atoms, 48 k-points): 8 s (bands at 1 k-point) and 16 s (bands at 40 k-points) on 4 vCPUs (AMD EPYC).", "r²SCAN single point with band energies, 5 runs (14 atoms, 48 k-points): from 6 s (bands at 150 k-points) to 12 s (bands at 250 k-points) on 16 vCPUs (AMD EPYC), summing to 49 s.", "BoltzTraP2, band interpolation and Boltzmann transport (14 atoms, 5 bands, 658 irreducible k-points): 14 s on 4 vCPUs (Intel Xeon).", "Together these used 16 vCPU-minutes."]}}